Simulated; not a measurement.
{"formula": "Li(NH3)BH4", "space_group": "Pnma", "property": "point defect", "of": {"defect": "S on N's site"}, "method": {"name": "HSE06 supercell at one k-point, with the atoms held where r²SCAN+rVV10 left them after a search in PBEsol, and corrected for its size", "program": "VASP 6.6.1, with our DFT code for the band gap and the permittivities, and pydefect 0.10.1 for the correction", "known_error": "Twenty donors' levels were 0.13 eV from measured ones on average, but the eight deeper than 0.1 eV were 0.3 off and the worst 1.2."}, "notes": ["Charges from +1 to −1 were calculated, in a supercell of 160 atoms whose images lie 10.5 Å apart. There, at one mean-value k-point, away from Γ, VASP relaxed twelve defect structures with PBEsol, and then, with r²SCAN+rVV10, the best at each charge that the defect held. A relaxation stops, often at its first step in the second functional, once it is predicted to gain under 4 meV more in the first or 8 meV in the second, and that gain is counted. One that runs out of steps may have up to 50 meV left. The size correction (after Kumagai and Oba) uses a static permittivity of 3.2 to 8.5 by axis.", "The remaining notes are on the crystal's structure and ground state.", "The gap in r²SCAN+rVV10 is typically 20 to 30% too narrow, by our tests."], "caution": "Some of these results are doubtful; see the notes after them.", "structure": {"cell": {"a": 5.673, "b": 4.392, "c": 14.001}, "sites": [["Li", "4c", 0.1235, 0.25, 0.0737], ["B", "4c", 0.0785, 0.25, 0.8998], ["N", "4c", 0.4235, 0.25, 0.15], ["H", "4c", 0.2629, 0.25, 0.9454], ["H", "4c", 0.3876, 0.25, 0.2212], ["H", "4c", 0.408, 0.25, 0.5459], ["H", "8d", 0.0291, 0.0666, 0.3616], ["H", "8d", 0.0714, 0.0261, 0.8487]], "relaxed_in": "r²SCAN+rVV10", "starting_structure": "a calculated one from the Materials Project"}, "values": {"host_band_gap_eV": 7.38, "stable_charges": [1, -1], "transition_levels": [{"charges": "+1/-1", "above_valence_band_eV": 3.91, "below_conduction_band_eV": 3.47}]}, "ground_state": {"method": "r²SCAN+rVV10", "program": "our DFT code", "energy_above_hull_meV_per_atom": 0, "magnetic_order": "none"}, "notes_on_the_results": {"notes": ["VASP then ran HSE06 on three of the defect's structures and on the perfect cell, with the atoms held. Those are the states that were stable in r²SCAN or might become so, and the hybrid hasn't tested any other charge. The valence-band top is the perfect cell's highest level, moved by r²SCAN's step from its k-point to the true top, and the gap of 7.4 eV is HSE06's by our DFT code.", "As the Fermi level rises through the gap, the defect's charge goes from +1 to −1. (+1/−1) lies 3.91 eV above the valence-band top and 3.47 eV below the conduction-band bottom. It takes more than one electron at once (negative U), and there the charge 0 lies 0.72 eV higher.", "Counting from the valence-band top, the study from r²SCAN+rVV10's energies, in the same gap, has (+1/−1) at 3.81 eV.", "At a charge of +1, it has 2 H at 1.35 Å, where N had 3 H at 1.02 Å (of which 2 H are now 3.13 Å away), and lies 2.1 Å off the site, and 3 H atoms have moved 1.2 to 1.6 Å off their sites. At a charge of −1, it has 1 H at 1.34 Å, where N had 3 H at 1.02 Å (of which 2 H are now 2.64 to 3.39 Å away), and lies 0.5 Å off the site, and one H atom has moved 3.2 Å away from the defect's site.", "At a charge of +1 it has moved so far that it is really an interstitial beside a vacancy. Only the nearest neighbours are listed, so longer bonds may be left out.", "HSE06 often makes so wide a gap too narrow, by a few tenths of an eV or, in the widest, by over 2 eV, so levels may lie further from one edge or both than is given, and one just inside the true gap may be missed."]}, "run_times": {"this_property": ["Our DFT code, r²SCAN single point (40 atoms, 24 k-points): 7 s on 4 vCPUs (Intel Xeon 6975P-C).", "Our DFT code, r²SCAN single point (40 atoms, 112 k-points): 5 s on 16 vCPUs (AMD EPYC).", "Our DFT code, r²SCAN single point with band energies, 3 runs (40 atoms): from 12 s (64 k-points, bands at 4 k-points) to 17 s (24 k-points, bands at 78 k-points) on 4 vCPUs, summing to 42 s.", "Our DFT code, HSE06 single point (40 atoms, 18 k-points): 31 s on 16 vCPUs (AMD EPYC).", "Our DFT code, r²SCAN DFPT Γ-point phonons, permittivity and Born charges with their ground state (40 atoms, 24 k-points, further k-points of its own for the field's response): 2.1 min on 4 vCPUs (Intel Xeon Platinum 8488C).", "pydefect, finite-size charge corrections, 12 runs: 2 to 4 s each on 4 vCPUs, summing to 34 s.", "Its runs, timed or not, include those on the perfect crystal, and the semilocal search for the defect's structures."]}}